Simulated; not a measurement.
{"formula": "TiTa3Nb", "space_group": "C2/m", "property": "magnetic moments under pressure", "method": {"name": "r²SCAN, from cells of slightly less and more volume with the shape and atoms relaxed, at 0 K", "program": "dft", "known_error": "In our tests of r²SCAN on three strongly magnetic metals, the net moment's fall with pressure was within 12% of the measured one in two of them, but three times too small in YFe₂, and in 29 crystals whose d ln m/d ln V was 1 or more, another meta-GGA found no magnetic order in half, and typically differed by a factor of two in the rest."}, "notes": ["The values leave out spin–orbit coupling."], "caution": "The crystal's structure or ground state is in some doubt; see the notes after the results.", "structure": {"cell": {"a": 13.553, "b": 4.634, "c": 5.729, "beta": 97.81}, "sites": [["Ti", "4i", 0.0983, 0, 0.4551], ["Ta", "4i", 0.101, 0, 0.9513], ["Ta", "4i", 0.2986, 0, 0.3449], ["Ta", "4i", 0.4989, 0, 0.2534], ["Nb", "4i", 0.3009, 0, 0.8403]], "relaxed_in": "r²SCAN", "starting_structure": "a calculated one from the Alexandria database"}, "values": {"log_moment_slope_with_log_volume": 13.4, "hydrostatic_bulk_modulus_GPa": 176}, "ground_state": {"method": "r²SCAN", "program": "dft", "energy_above_hull_meV_per_atom": 39, "magnetic_order": "ferromagnetic", "kind_of_order_is_decided_in_this_method": false}, "notes_on_the_results": {"notes": ["With 2% less and more volume (steps of 0.02 in ln V), and the shape and atoms relaxed, in the same magnetic order, the pressure changes by +3.65 and −3.37 GPa, which is a bulk modulus of 176 GPa. Each 1% of volume changes a by 0.30%, b by 0.34% and c by 0.35%, and the angles too.", "The integral of the spin density's size, which is 0.12 μB per atom, changes by −25.18% when squeezed and by +28.41% when stretched, so d ln m/d ln V is 13.40. The net moment changes by −0.095 and +0.107 μB per formula unit.", "The remaining notes are on the crystal's structure and ground state.", "The magnetic order is undecided, since the lowest states are too close to rank with confidence. DFT often gives a metal weak moments that the real one lacks, so this one's may not be real.", "Spin–orbit coupling takes the ground state's largest spin moment from 0.20 to 0.10 μB."]}, "run_times": {"this_property": ["r²SCAN relaxation in a fixed cell, 9 runs (10 atoms, 576 k-points, spin-polarised): from 65 s (5 steps) to 3.4 min (4 steps) on 16 vCPUs, summing to 17 min."]}}